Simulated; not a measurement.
{"formula": "LaZnSbO", "space_group": "P4/nmm", "property": "surface energy and band edges", "of": {"face": "(1 0 1)", "termination": "Sb, with ZnO at 0.69 Å beneath it as cut"}, "method": {"name": "r²SCAN on a slab, with HSE06 for the band edges that are marked so", "program": "dft", "known_error": "In our tests on ten faces, ionisation energies were on average 0.4 eV off in HSE06 and 0.8 in r²SCAN, and up to 1.1 and 1.7 too low (MgO), and seven faces' affinities 0.3 and 0.4 eV off on average, and up to 0.9 and 1.2; the surface energy is untested."}, "notes": ["The band edges are the crystal's own, and leave out the face's states in the gap.", "The La–La and Zn–Zn pairs were taken for bonds by their distances alone. Here those atoms are at most weakly bonded to each other, so those pairs are better read as contacts.", "The slab is bare and stoichiometric. A learned potential (PET-OMat) chose its cut and starting positions, from which r²SCAN relaxed it, with its middle held. A reconstruction may have been missed.", "The remaining notes are on the crystal's structure and ground state.", "With spin–orbit coupling a gap in r²SCAN is usually too narrow, so it needn't be nearer the real one than the gap without."], "caution": "Some of these results are doubtful; see the notes after them.", "structure": {"origin_choice": 2, "cell": {"a": 4.228, "c": 9.602}, "sites": [["La", "2c", 0.25, 0.25, 0.3796], ["Zn", "2a", 0.75, 0.25, 0], ["Sb", "2c", 0.25, 0.25, 0.8226], ["O", "2b", 0.75, 0.25, 0.5]], "relaxed_in": "r²SCAN", "starting_structure": "a calculated one from the Materials Project", "slab": {"atoms": 40, "thickness_A": 19.3, "surface_cell": {"a": 4.23, "b": 10.49, "gamma": 90.0}}}, "values": {"surface_energy_J_per_m2": 0.71, "ionisation_energy_eV": 4.26, "electron_affinity_eV": 4.05, "ionisation_energy_hse06_eV": 4.42, "electron_affinity_hse06_eV": 3.84, "filled_surface_states_above_valence_top_eV": 0.25, "tensile_surface_stress_averaged_over_directions_N_per_m": 0.6, "outer_atoms_move_out_from_slab_middle_A": {"Sb": 0.2}}, "ground_state": {"method": "r²SCAN", "program": "dft", "energy_above_hull_meV_per_atom": 0, "magnetic_order": "none"}, "notes_on_the_results": {"notes": ["The cut breaks 9.0 La–Sb (3.56 Å), 4.5 La–La (3.78 Å), 4.5 La–O (2.41 Å), 4.5 Zn–Sb (2.71 Å) and 4.5 Zn–Zn (2.99 Å) bonds per nm², for the two new faces together.", "The values leave out spin–orbit coupling, which takes the crystal's gap from 0.20 to 0.00 eV, and can move both band edges. If it inverts the bands, the real face may have states that cross the gap.", "Another cut of this face gives 0.68 J/m².", "The remaining notes are on the crystal's structure and ground state.", "In r²SCAN, a gap as narrow as this crystal's is often half the real one, or less."]}, "run_times": {"this_property": ["The learned potential PET-OMat, first guess at the structure, which DFT may not use (8 atoms): 13 s on 4 vCPUs (AMD EPYC).", "The learned potential PET-OMat, screening and relaxations of candidate slabs, 3 runs (at most 128 atoms): from 22 s (1 face) to 2.1 min (12 faces) on 16 vCPUs (Intel Xeon), summing to 3.4 min.", "r²SCAN relaxation in a fixed cell, 8 runs (cell with vacuum): from 26 s (24 atoms, 18 k-points, 6 steps) to 60 s (48 atoms, 12 k-points, 7 steps) on 16 vCPUs (AMD EPYC), summing to 5.4 min.", "r²SCAN single point, 8 runs (21 k-points, cell with vacuum): from 11 s (24 atoms) to 33 s (40 atoms) on 16 vCPUs (AMD EPYC), summing to 2.9 min.", "r²SCAN single point, 7 runs: from 16 s (8 atoms, 168 k-points) to 49 s (32 atoms, 8 k-points, cell with vacuum) on 4 vCPUs (AMD EPYC), summing to 3.5 min.", "r²SCAN single point with band energies, 4 runs (21 k-points, bands at 21 k-points, cell with vacuum): from 49 s (40 atoms) to 92 s (48 atoms) on 16 vCPUs (AMD EPYC), summing to 4.3 min.", "r²SCAN single point with band energies (8 atoms, 147 k-points, bands at 1 k-point): 10 s on 4 vCPUs (AMD EPYC).", "HSE06 single point (8 atoms, 147 k-points): 16 s on 16 vCPUs (AMD EPYC).", "HSE06 single point with band energies, 6 runs (8 atoms, 147 k-points): from 30 s to 55 s (both of those: bands at 9 k-points) on 16 vCPUs (AMD EPYC), summing to 3.7 min.", "HSE06 single point, 4 runs (8 k-points, cell with vacuum): from 13 min (24 atoms) to 2.0 h (32 atoms) on 16 vCPUs (AMD EPYC), summing to 3.7 h.", "Together these used 64 vCPU-hours.", "These runs were for 4 cuts of its faces together."]}}